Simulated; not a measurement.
{"formula": "La2Ni4BiSb3", "space_group": "P-4m2", "property": "orbital make-up of the electronic states", "method": {"name": "r²SCAN, with Löwdin's projections of the states", "program": "our DFT code", "known_error": "In our tests on 61 crystals, our DFT code and VASP agreed within 0.05 eV on a centre and 1 point on a share nine times in ten, but another choice of orbitals often changes a share by 10 to 60% of itself, and typically moves a centre by 0.1 eV, or by 0.3 for an early metal's d and 0.7 for a metal's p."}, "notes": ["Our DFT code projects the states on free atoms' orbitals, made orthogonal by Löwdin's method, and our own script averages over energy, so counts and shares are approximate.", "A shell's centre is the mean energy of the middle 80% of its filled states, over all its element's atoms, and its marks are the means around their 10% and 90% points. Its count includes its share of the bonds, so a formally empty shell has one too.", "Energies are from the Fermi level, and states are counted down to −12 eV, or −17 for La 5d, Bi 6s, Bi 6p, Sb 5s and Sb 5p. A shell may have gaps between its marks, so its centre is a mean and needn't be a level. Weight in a distant band can pull a mark far out, and the centre too.", "Densities of states are of both spins, and are converged to about 5%, except beside narrow peaks and in dips. Those at the Fermi level are averaged over about 0.1 eV, so beside a steep edge they take in its tail.", "The rest of the states lies in shells that aren't named, such as most elements' outer s, or in no orbital, as between the atoms. Most metals' empty p shells aren't projected on, so their neighbours' counts and shares take in part of that weight.", "The d shell of La is wide enough to take in part of the neighbours' states, so its weight in the filled states and at the Fermi level can be too high.", "The f shell of La is empty in the free atom, so its count is mixed in from other states, and its weight in the filled states and at the Fermi level depends much on the projection.", "These states are calculated without spin–orbit coupling, which would split Bi 6p and Sb 5p."], "values": {"filled_shells": {"La 5d": {"electrons_per_atom": 2.3, "centre_eV": -2.65, "lower_mark_eV": null, "upper_mark_eV": -0.4}, "La 4f": {"electrons_per_atom": 0.2, "centre_eV": -1.67, "lower_mark_eV": -4.5, "upper_mark_eV": -0.2}, "Ni 3d": {"electrons_per_atom": 9.0, "centre_eV": -1.8, "lower_mark_eV": -3.3, "upper_mark_eV": -0.8}, "Bi 6s": {"electrons_per_atom": 1.7, "centre_eV": -11.54, "lower_mark_eV": -13.0, "upper_mark_eV": -5.1}, "Bi 6p": {"electrons_per_atom": 3.3, "centre_eV": -3.85, "lower_mark_eV": null, "upper_mark_eV": -1.1}, "Sb 5s": {"electrons_per_atom": 1.6, "centre_eV": -10.04, "lower_mark_eV": -11.0, "upper_mark_eV": -6.2}, "Sb 5p": {"electrons_per_atom": 3.6, "centre_eV": -3.64, "lower_mark_eV": -5.5, "upper_mark_eV": -1.1}}, "states_at_the_fermi_level_per_eV_per_atom": 0.46, "mean_states_per_eV_per_atom_in_ranges_from_the_fermi_level": {"−1.5 to 0 eV": 1.02, "−0.3 to 0 eV": 0.55, "0 to 0.3 eV": 0.41, "0 to 1.5 eV": 0.36}, "shares_at_the_fermi_level_percent": {"Ni 3d": 46, "Sb 5p": 18, "La 5d": 18, "Bi 6p": 6, "La 4f": 4, "Sb 5s": 2, "Bi 6s": 1, "the rest": 6}, "states_at_the_fermi_level_per_eV_per_atom_of_its_element": {"La 5d": 0.42, "La 4f": 0.085, "Ni 3d": 0.52, "Bi 6s": 0.028, "Bi 6p": 0.26, "Sb 5s": 0.027, "Sb 5p": 0.28}}, "structure": {"cell": {"a": 4.535, "c": 10.071}, "sites": [["La", "2g", 0, 0.5, 0.2325], ["Ni", "1a", 0, 0, 0], ["Ni", "1b", 0.5, 0.5, 0], ["Ni", "2g", 0, 0.5, 0.6269], ["Bi", "1c", 0.5, 0.5, 0.5], ["Sb", "1d", 0, 0, 0.5], ["Sb", "2g", 0, 0.5, 0.8764]], "relaxed_in": "r²SCAN", "starting_structure": "a calculated one from the Alexandria database"}, "ground_state": {"method": "r²SCAN", "program": "our DFT code", "energy_above_hull_meV_per_atom": 21, "magnetic_order": "none"}, "notes_on_the_results": {"notes": ["Part of La 5d lies far down, among the s bands, which pull its lower mark down to −8.0 eV, so that isn't given as a value.", "Part of Bi 6p lies far down, among the s bands, which pull its lower mark down to −7.3 eV, so that isn't given as a value.", "Within 1.5 eV of the Fermi level the density of states, per eV and atom and averaged over about 0.1 eV, is highest (2.59) at the lower end of that range. Within 1.5 eV of the Fermi level it is lowest (0.30) at +0.90 eV."]}, "run_times": {"this_property": ["Our DFT code, r²SCAN single point with density of states (10 atoms, 256 k-points, 1,575-point k-mesh for the density of states): 41 s on 16 vCPUs (AMD EPYC)."]}}